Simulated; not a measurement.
{"material": "amorphous Al₇₃Mg₂₇ oxide", "family": "amorphous high-κ oxides", "design": {"base": "Al", "second": "Mg", "second_percent": 27, "third": null, "third_percent": 0, "fourth": null, "fourth_percent": 0, "nitrogen": 0}, "nominal_atomic_percent": {"Al": 30.87, "Mg": 11.42, "O": 57.72}, "method": "One cell of this glass, which learned potentials quenched from the melt and DFT then relaxed. One cell's values scatter about the glass's. Springs kept the hot anions from pairing. So fast a quench leaves more disorder than a real glass has, and the composition may really crystallise or unmix. VASP then calculated the cells in r²SCAN+rVV10 at one k-point, without spin. A cell counts as relaxed if no force is over 0.15 eV/Å. A learned potential proposes how the ions follow a strain or a field, and directions in which it slides are pinned. That can leave one cell's modulus a fifth too high. The moduli are Voigt's averages, an upper bound. Neighbours are counted within 1.32 times the cation's usual distance to its three nearest anions, and their means are over the cations. The mean bond length averages each kind of bond's median. The formation energy is from the elements' crystals and molecules, whose runs had their own cutoff and k-meshes, with no correction. The electrons' responses are plain r²SCAN's. The spectrum is of independent electrons on a finer mesh, with the empty bands raised by HSE06's shift. Tauc's line is fitted where α is 30,000 to 200,000 per cm, and no gap is given where it ends well below the cells' lowest transitions. The index is at 633 nm, from ε∞ in a finite field, with that spectrum's dispersion.", "check_against_measurements": {"summary": "Against measurements on dense films and bulk glasses of oxides and oxynitrides, this method's mean error, and its root-mean-square error in a change, were: density 1% low and 5% (45 cases); Young's modulus 18% low and 21% (29 cases); index 1% high and 3% (34 cases); dielectric constant κ 3% low and 37% (76 cases); Tauc gap 13% low and 23% (31 cases, and 1 with no value). Over amorphous materials of all sorts, they were 1% high and 2% for 50 bond lengths, and 1% high and 13% for 53 coordination numbers. No formation energy or thermal conductivity was compared.", "properties": {"density": {"bar": "met", "least_change_taken_as_resolved": "12%"}, "Young's modulus": {"bar": "missed, with an error in a change of 21% (23% among films), against a bar of 11% and 64% for predicting no change", "least_change_taken_as_resolved": "26%"}, "refractive index": {"bar": "missed, with an error in a change of 4.1% among films, against a bar of 3.5% and 19% for predicting no change", "least_change_taken_as_resolved": "7%"}, "dielectric constant κ": {"bar": "missed, with an error in a change of 37% (45% among films), against a bar of 15% and 90% for predicting no change", "least_change_taken_as_resolved": "57%"}, "Tauc gap": {"bar": "missed, with an error in a change of 23%, against a bar of 9% and 39% for predicting no change", "least_change_taken_as_resolved": "26%"}, "mean bond length": {"bar": "missed, with an error in a change of 2.7% among films, against a bar of 2% and 22% for predicting no change", "least_change_taken_as_resolved": "4%"}, "mean coordination number": {"bar": "missed, with an error in a change of 13% (15% among films), against a bar of 10% and 69% for predicting no change", "least_change_taken_as_resolved": "17%"}}}, "atoms_in_the_cell": {"Al": 30, "Mg": 11, "O": 56}, "density_g_per_cm3": 2.85, "youngs_modulus_gpa": 131.807, "mean_coordination": 4.244, "mean_bond_length_angstrom": 1.841, "formation_energy_ev_per_atom": -3.158, "bulk_modulus_gpa": 102.659, "shear_modulus_gpa": 51.246, "failures": [], "structure_from_the_learned_potential": {"cubic_cell_side_angstrom": 10.476, "positions_angstrom": {"Al": [[6.319, 3.086, 7.375], [6.448, 2.03, 0.089], [8.378, 6.784, 1.286], [4.457, 9.984, 10.345], [1.601, 6.859, 6.013], [10.279, 6.026, 8.855], [2.803, 2.375, 4.043], [2.624, 5.061, 9.836], [3.67, 7.87, 2.277], [9.417, 8.954, 9.028], [7.601, 4.737, 9.651], [7.538, 8.372, 3.634], [6.195, 6.949, 5.728], [0.662, 1.537, 2.167], [8.914, 0.155, 3.734], [4.745, 9.564, 4.493], [7.363, 9.592, 0.834], [9.355, 3.07, 7.793], [8.652, 8.604, 6.469], [4.055, 8.616, 7.32], [0.748, 6.79, 2.977], [4.935, 1.303, 5.884], [7.754, 3.158, 4.839], [1.538, 0.328, 9.712], [1.577, 4.454, 7.075], [5.066, 5.83, 8.284], [0.163, 3.876, 3.803], [1.204, 9.581, 7.04], [9.313, 1.215, 10.288], [8.414, 3.482, 1.898]], "Mg": [[3.08, 4.969, 2.43], [6.326, 10.238, 8.262], [8.98, 5.385, 6.207], [6.161, 5.491, 3.087], [1.439, 9.452, 3.916], [0.772, 7.68, 0.385], [5.356, 7.022, 0.262], [1.448, 1.669, 6.312], [3.37, 2.287, 0.945], [5.554, 2.426, 3.207], [4.384, 4.302, 5.519]], "O": [[2.006, 7.499, 1.938], [5.064, 7.184, 7.06], [10.064, 3.014, 2.333], [9.338, 7.27, 9.637], [5.147, 4.379, 7.372], [7.919, 9.283, 7.908], [10.472, 0.097, 2.922], [8.156, 4.98, 0.873], [2.438, 4.056, 8.459], [6.193, 0.218, 10.352], [1.151, 2.666, 4.504], [8.104, 2.098, 0.806], [8.785, 10.02, 10.389], [7.676, 9.814, 2.57], [4.53, 9.905, 6.211], [5.771, 1.413, 7.482], [6.77, 3.199, 9.253], [9.963, 7.22, 1.851], [10.197, 8.673, 7.317], [9.156, 4.635, 8.746], [0.512, 1.335, 0.365], [6.04, 8.348, 4.571], [2.388, 1.568, 2.513], [6.002, 2.795, 5.404], [7.627, 6.796, 2.936], [7.135, 7.893, 0.643], [4.58, 6.334, 2.164], [9.17, 4.391, 4.582], [1.158, 6.031, 9.897], [2.833, 4.101, 0.769], [4.526, 8.748, 1.049], [3.356, 2.131, 5.743], [3.946, 3.636, 3.594], [5.776, 5.534, 4.922], [5.075, 0.741, 4.117], [8.409, 1.613, 4.411], [2.373, 8.184, 6.962], [5.273, 2.343, 1.267], [1.602, 0.529, 7.99], [9.158, 1.635, 8.655], [0.874, 7.551, 4.565], [0.354, 3.222, 6.92], [7.914, 7.007, 6.202], [7.13, 3.656, 3.093], [1.189, 10.384, 5.523], [4.669, 9.236, 8.802], [6.484, 5.98, 9.31], [0.7, 9.255, 9.721], [3.135, 0.607, 10.389], [3.396, 8.861, 3.7], [3.922, 6.241, 9.535], [1.201, 5.142, 3.194], [2.544, 5.362, 5.898], [0.347, 5.948, 7.099], [8.665, 9.186, 4.793], [7.993, 3.539, 6.72]]}}, "structure_relaxed_by_dft": {"cubic_cell_side_angstrom": 10.475, "positions_angstrom": {"Al": [[6.318, 3.083, 7.373], [6.45, 2.031, 0.086], [8.369, 6.782, 1.275], [4.458, 9.989, 10.35], [1.597, 6.861, 6.016], [10.279, 6.024, 8.862], [2.808, 2.364, 4.047], [2.62, 5.058, 9.84], [3.666, 7.87, 2.282], [9.415, 8.95, 9.024], [7.602, 4.738, 9.644], [7.541, 8.368, 3.629], [6.19, 6.946, 5.725], [0.662, 1.539, 2.162], [8.916, 0.152, 3.734], [4.751, 9.563, 4.498], [7.361, 9.591, 0.833], [9.356, 3.064, 7.794], [8.653, 8.603, 6.464], [4.057, 8.611, 7.328], [0.738, 6.794, 2.976], [4.937, 1.302, 5.888], [7.757, 3.158, 4.842], [1.54, 0.334, 9.706], [1.58, 4.456, 7.075], [5.059, 5.829, 8.284], [0.166, 3.881, 3.805], [1.207, 9.585, 7.024], [9.311, 1.209, 10.286], [8.415, 3.482, 1.894]], "Mg": [[3.08, 4.957, 2.435], [6.325, 10.232, 8.256], [8.978, 5.386, 6.213], [6.156, 5.487, 3.08], [1.444, 9.448, 3.897], [0.759, 7.687, 0.387], [5.349, 7.032, 0.253], [1.446, 1.67, 6.306], [3.377, 2.29, 0.946], [5.562, 2.424, 3.213], [4.383, 4.299, 5.518]], "O": [[1.99, 7.535, 1.948], [5.062, 7.18, 7.062], [10.065, 3.015, 2.334], [9.335, 7.268, 9.641], [5.152, 4.38, 7.371], [7.915, 9.272, 7.907], [10.469, 0.096, 2.913], [8.149, 4.975, 0.869], [2.441, 4.057, 8.458], [6.192, 0.218, 10.356], [1.159, 2.676, 4.505], [8.104, 2.091, 0.806], [8.78, 10.014, 10.384], [7.677, 9.818, 2.567], [4.544, 9.9, 6.221], [5.77, 1.411, 7.485], [6.773, 3.198, 9.251], [9.951, 7.216, 1.85], [10.201, 8.68, 7.31], [9.159, 4.629, 8.745], [0.511, 1.334, 0.364], [6.049, 8.351, 4.578], [2.388, 1.563, 2.513], [6.006, 2.797, 5.406], [7.617, 6.791, 2.929], [7.125, 7.894, 0.641], [4.566, 6.331, 2.163], [9.172, 4.388, 4.591], [1.158, 6.034, 9.906], [2.838, 4.099, 0.773], [4.519, 8.751, 1.056], [3.357, 2.132, 5.749], [3.95, 3.626, 3.594], [5.76, 5.537, 4.91], [5.069, 0.744, 4.119], [8.408, 1.608, 4.421], [2.375, 8.186, 6.959], [5.28, 2.35, 1.271], [1.602, 0.532, 7.981], [9.164, 1.623, 8.649], [0.873, 7.55, 4.567], [0.353, 3.226, 6.918], [7.91, 7.005, 6.196], [7.136, 3.656, 3.096], [1.199, 10.386, 5.504], [4.67, 9.228, 8.812], [6.477, 5.978, 9.312], [0.698, 9.26, 9.72], [3.138, 0.616, 10.379], [3.401, 8.848, 3.714], [3.915, 6.241, 9.533], [1.202, 5.147, 3.189], [2.546, 5.366, 5.9], [0.351, 5.951, 7.105], [8.668, 9.18, 4.788], [7.992, 3.537, 6.723]]}}, "run_times": ["melt and quench on the learned potential PET-MAD-S 1.6 (with VASP's single points, to correct its pressure), 6 runs (97 to 99 atoms): 4,698 to 5,526 s each on 4 vCPUs (AMD EPYC).", "r²SCAN+rVV10 relaxation in VASP, 6 runs (97 to 99 atoms): 175 to 290 s each on 16 vCPUs (AMD EPYC).", "r²SCAN response to a field in VASP, 4 runs (97 atoms): 629 to 926 s each on 16 vCPUs (AMD EPYC).", "r²SCAN+rVV10 force constants in VASP, 4 runs (97 atoms): 505 to 742 s each on 16 vCPUs (AMD EPYC).", "r²SCAN+rVV10 elastic constants in VASP, 6 runs (97 to 99 atoms): 502 to 2,207 s each on 16 vCPUs (AMD EPYC).", "HSE06 levels in VASP, 4 runs (97 atoms): 122 to 129 s each on 16 vCPUs (AMD EPYC).", "r²SCAN optical spectrum in VASP, 4 runs (97 atoms): 260 to 531 s each on 16 vCPUs (AMD EPYC, Intel Xeon)."]}